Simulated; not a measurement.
{"formula": "Ba2NiUS5", "space_group": "Cmc2_1", "property": "electric field gradients and quadrupole couplings", "method": {"name": "r²SCAN+rVV10", "program": "our DFT code", "known_error": "In our tests on 74 crystals, none a known magnet or with a U, 83 quadrupole couplings lay typically 10% from the measured ones, but small ones can be far off, and in four salts with nearly degenerate d orbitals Fe's Mössbauer splittings were mostly 1.6 to 3 times too large."}, "notes": ["The gradients are for atoms at rest. Vzz is the tensor's principal value of largest size. A coupling is the size of eQVzz/h, for the isotope's tabulated quadrupole moment Q (Stone, IAEA, INDC(NDS)-0833, 2021). A site's number counts its element's sites in the structure's order.", "Spin–orbit coupling is left out, which can move the gradients at and beside U. In our tests it moved some heavy elements' by next to nothing, and Bi's in Bi₂Se₃ by over half.", "The gradient at Ni is less sure than the known error says. In our repeats of gradients over 0.3 × 10²¹ V/m² that passed our other checks, our DFT code's and VASP's sizes differed by over a quarter at 17 of 48 sites of Ni and 12 of 44 of Ir, against 4% of all others.", "The gradients are those of the magnetic state, whose order, uneven filling of the orbitals or slight distortion can give a site a gradient or an asymmetry that the structure's symmetry forbids. Where it makes a site's atoms differ, the largest is given. An NQR line leaves out the hyperfine field of that order, which would split it.", "The remaining notes are on the crystal's structure and ground state.", "A partly filled 5f shell has several states in r²SCAN, and a calculation can end in one that is up to 0.1 eV per atom above the lowest, with another gap and another ranking of the magnetic orders.", "The ground state's moments on uranium are the spins alone, without the orbital moments that spin–orbit coupling brings. The real moments on uranium, and their order, may be quite different, or they may vanish.", "r²SCAN puts the filled 5f levels of uranium too high and the empty ones too low, which can close a gap.", "Without a U, r²SCAN+rVV10 can turn an insulating sulfide or selenide with moments into a metal, as r²SCAN did GaV₄S₈ in our tests, though most such metals had no gap in HSE06 either.", "r²SCAN+rVV10 can give a metal moments that are too large, or that the real one lacks, and can choose the wrong order."], "caution": "Some of these results are doubtful; see the notes after them.", "values": {"sites": {"Ba1": {"Vzz_1e21_V_per_m2": 6.68, "asymmetry": 0.06, "isotope": "137Ba", "quadrupole_coupling_size_MHz": 38.1, "highest_NQR_line_MHz": 19.1}, "Ba2": {"Vzz_1e21_V_per_m2": 8.29, "asymmetry": 0.95, "isotope": "137Ba", "quadrupole_coupling_size_MHz": 47.3, "highest_NQR_line_MHz": 27.0}, "Ni": {"Vzz_1e21_V_per_m2": 11.2, "asymmetry": 0.46, "isotope": "61Ni", "quadrupole_coupling_size_MHz": 44.0, "highest_NQR_line_MHz": 22.8}, "U": {"Vzz_1e21_V_per_m2": null}, "S1": {"Vzz_1e21_V_per_m2": -4.58, "asymmetry": 0.8, "Vzz_axis": "at 85° to its shortest bond (to Ni)", "isotope": "33S", "quadrupole_coupling_size_MHz": 7.68, "highest_NQR_line_MHz": 4.23}, "S2": {"Vzz_1e21_V_per_m2": 4.0, "asymmetry": 0.38, "Vzz_axis": "towards a neighbouring Ni", "isotope": "33S", "quadrupole_coupling_size_MHz": 6.71, "highest_NQR_line_MHz": 3.44}, "S3": {"Vzz_1e21_V_per_m2": 1.07, "asymmetry": 0.99, "isotope": "33S", "quadrupole_coupling_size_MHz": 1.79, "highest_NQR_line_MHz": 1.03}, "S4": {"Vzz_1e21_V_per_m2": 1.23, "asymmetry": 0.0, "Vzz_axis": "at 88° to its shortest bond (to U)", "isotope": "33S", "quadrupole_coupling_size_MHz": 2.06, "highest_NQR_line_MHz": 1.03}, "S5": {"Vzz_1e21_V_per_m2": 6.7, "asymmetry": 0.58, "Vzz_axis": "towards a neighbouring Ni", "isotope": "33S", "quadrupole_coupling_size_MHz": 11.2, "highest_NQR_line_MHz": 5.92}}}, "structure": {"cell": {"a": 4.142, "b": 17.337, "c": 12.765}, "sites": [["Ba", "4a", 0, 0.1212, 0], ["Ba", "4a", 0, 0.1148, 0.3594], ["Ni", "4a", 0, 0.4423, 0.0978], ["U", "4a", 0, 0.1922, 0.6883], ["S", "4a", 0, 0.0401, 0.6738], ["S", "4a", 0, 0.3132, 0.0468], ["S", "4a", 0, 0.3021, 0.3269], ["S", "4a", 0, 0.3423, 0.6799], ["S", "4a", 0, 0.5002, 0.9397]], "relaxed_in": "r²SCAN+rVV10", "starting_structure": "a calculated one from the Alexandria database"}, "ground_state": {"method": "r²SCAN+rVV10", "program": "our DFT code", "energy_above_hull_meV_per_atom": 20, "magnetic_order": "antiferromagnetic", "kind_of_order_is_decided_in_this_method": false}, "notes_on_the_results": {"notes": ["In 10²¹ V/m², Vzz comes out as +13.8 (asymmetry 0.18) at U. That isn't given as a value, since the f shell may be partly filled, and this calculation can't be relied on for which of its orbitals are filled.", "At S3, a coarser mesh of k-points changes the gradient by 6%.", "By Löwdin's projections, S1's p orbital along the axis of Vzz holds 1.57 electrons, and the two across it 1.56 each on average; S2's p orbital along the axis of Vzz holds 1.52 electrons, and the two across it 1.55 each on average; S5's p orbital along the axis of Vzz holds 1.54 electrons, and the two across it 1.63 each on average. These counts move charge from anions to cations, so they compare only between sites with like neighbours, and to about 0.03 electron. In our tests an imbalance of under 0.2 electron followed the gradient poorly.", "At Ba1, Ba2 and Ni, a coarser mesh of k-points may change the gradient by up to a quarter, or by 0.04 × 10²¹ V/m² where it is small.", "Where the asymmetry is near 1, Vzz's sign and axis say little.", "The remaining notes are on the crystal's structure and ground state.", "The magnetic order is undecided, since the lowest states are too close to rank with confidence."]}, "run_times": {"this_property": ["Our DFT code, r²SCAN+rVV10 single point with electric field gradients, 2 runs (36 atoms, spin-polarised): 3.3 min (60 k-points) and 7.7 min (108 k-points) on 16 vCPUs (Intel Xeon).", "Our DFT code, r²SCAN+rVV10 single point (36 atoms, 96 k-points, spin-polarised): 13 min on 16 vCPUs (Intel Xeon).", "Together these used 6.4 vCPU-hours."]}}